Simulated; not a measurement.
{"material": "amorphous Hf₀.₉Ti₀.₁O₂ on monolayer MoS₂", "family": "amorphous insulators on monolayer channels", "design": {"channel": "MoS2", "host": "Hf", "guest": "Ti", "share": 0.1, "nitrogen": 0}, "what": "one periodic stack of amorphous Hf₀.₉Ti₀.₁O₂ and monolayer MoS₂, with two interfaces", "formula": "Hf33Mo12Ti4H8O78S24", "method": "A stack is periodic, with one perfect trigonal prismatic sheet of 12 formula units between the two faces of a film of the insulator. The film was melted and quenched alone by the learned potential PET-MAD, with every mass set to 25 u, and four hydrogens on each face, which extra anions balance (two H₂O in an oxide). Restraints kept it within 21 Å, the anions apart, and each hydrogen on an anion near its face. That potential, with D3's dispersion, laid the sheet on the film and set the stack's height. Then r²SCAN+rVV10 relaxed its atoms for up to about eight steps at Γ, and r²SCAN at one other k-point lined up the sheet and the film's middle by the potentials at their atoms. The insulator's edges are medians over 6 cells of the glass alone, which PET-MAD quenched and r²SCAN relaxed. They are from PBE0 with 1/ε∞ of exact exchange, in one snapshot of PET-MAD's zero-point and 300 K vibrations. The sheet is cut from the 2H crystal, as r²SCAN+rVV10 relaxes that. Its edges are the free sheet's in HSE06, each moved as spin–orbit coupling moves r²SCAN's. The code is our DFT code, but for the crystal, the spin–orbit shifts and the glass's ε∞, which are VASP's.", "check_against_measurements": {"summary": "This method failed its check, against 20 barriers for holes by photoemission on MoS₂ and WS₂ of one or more layers. A change of insulator was 1.31 eV off (root mean square), where 0.5 was allowed and predicting no change gives 1.28. The values were 1.0 eV off, and the worst, one each of TiO₂ and ZnO, 2.5 eV. Three changes of channel on silica were 0.95 eV off, against 0.57. Six conduction edges by internal photoemission were from 0.4 eV too low to 1.4 eV too high. These figures are from before hydrogen was tethered to the anions in the melt. The channel's gap, which the barrier for electrons subtracts, is unchecked, as are the density, the permittivity and the bonds.", "properties": {}}, "caveats": ["The barriers rest on the dipoles of the film's faces, which the potential and the assumed amount of hydrogen set, and the standard errors leave that out. The potential feels no long-range field, and nothing keeps a film unpolarised. So a stack's barriers are for the film's middle, between faces whose own can differ by 2 eV. An insulator that is grown on a sheet may meet it quite differently, and its screening of the sheet's gap isn't included.", "A stack has a gap if r²SCAN gives it over 0.3 eV at its one k-point. The others are averaged in, and the mean is unsound if they are the majority.", "By our own rule, a cell is partly crystallised if its cations' strongest Bragg peak is over half a perfect crystal's. Glassy ones have 0.15 to 0.4 of it, and some lie between.", "The hybrid's gaps of these glasses can miss those of real films by about 2 eV either way. Silica's is 9.9 eV against a measured 8.9 (Afanas'ev and Stesmans, 2000).", "The quick quench leaves defects in some films, such as molecules of water, or silicon with under four anions."], "against_photoemission": "This very pair wasn't compared. In the check's HfO₂ on multilayer MoS₂, the barrier for holes is 0.19 eV above the median of 2 series of measurements (whose values span 0.2 eV). This design may miss by another amount.", "this_stack": {"electron_barrier_ev": 1.963, "hole_barrier_ev": 1.772, "r2scan_gap_at_one_k_point_ev": 2.098}, "mean_of_all_stacks": {"electron_barrier_ev": 1.972, "hole_barrier_ev": 1.765, "percent_with_a_gap": 100.0}, "partly_crystallised": false, "strongest_bragg_peak_of_the_cations": 0.194, "closest_pair_across_without_hydrogen": {"atoms": "S–O", "angstrom": 2.92}, "hydrogens_on_no_anion": 0, "oxygens_with_two_or_more_hydrogens": 0, "quench_ps": 14.1, "structure_from_learned_potential": {"lattice_angstrom": [[11.0, 0.0, 0.0], [-5.5, 9.526, 0.0], [0.0, 0.0, 22.256]], "sites_fractional": [["Mo", 0.1678, 0.6701, 0.0662], ["S", 0.8355, 0.3359, 0.9975], ["S", 0.8336, 0.3359, 0.1369], ["Mo", 0.3339, 0.0024, 0.0655], ["S", 0.0011, 0.6692, 0.9962], ["S", 0.0018, 0.6712, 0.1361], ["Mo", 0.1666, 0.1693, 0.0659], ["S", 0.8335, 0.8376, 0.9968], ["S", 0.8343, 0.837, 0.1355], ["Mo", 0.3344, 0.5031, 0.0667], ["S", 0.9982, 0.1693, 0.9976], ["S", 0.0006, 0.1694, 0.1369], ["Mo", 0.4999, 0.8366, 0.066], ["S", 0.1674, 0.5025, 0.9969], ["S", 0.1683, 0.5045, 0.1366], ["Mo", 0.5007, 0.3362, 0.0662], ["S", 0.1671, 0.0035, 0.9956], ["S", 0.1673, 0.0027, 0.1351], ["Mo", 0.6673, 0.6697, 0.0662], ["S", 0.3351, 0.3372, 0.9969], ["S", 0.3325, 0.3347, 0.1359], ["Mo", 0.8321, 0.0035, 0.0668], ["S", 0.5006, 0.6696, 0.9964], ["S", 0.5017, 0.6709, 0.1364], ["Mo", 0.667, 0.1696, 0.0663], ["S", 0.3336, 0.8353, 0.996], ["S", 0.3339, 0.8369, 0.136], ["Mo", 0.8351, 0.503, 0.0667], ["S", 0.5014, 0.1706, 0.9959], ["S", 0.5, 0.1695, 0.1357], ["Mo", 0.0009, 0.8363, 0.0656], ["S", 0.6685, 0.5033, 0.9966], ["S", 0.6676, 0.5028, 0.1353], ["Mo", 0.001, 0.3364, 0.0674], ["S", 0.6664, 0.0033, 0.9963], ["S", 0.6645, 0.0034, 0.1357], ["O", 0.9667, 0.2095, 0.4394], ["O", 0.235, 0.2153, 0.3134], ["O", 0.4122, 0.0893, 0.7097], ["O", 0.8543, 0.8277, 0.6077], ["O", 0.9635, 0.6944, 0.5366], ["Hf", 0.4681, 0.6146, 0.6278], ["Hf", 0.3602, 0.2492, 0.7037], ["O", 0.1894, 0.8609, 0.615], ["Hf", 0.379, 0.9021, 0.6482], ["Hf", 0.4165, 0.7729, 0.7659], ["O", 0.6099, 0.8173, 0.8027], ["O", 0.6208, 0.5982, 0.465], ["Ti", 0.1438, 0.0194, 0.3238], ["O", 0.7891, 0.1927, 0.7691], ["Hf", 0.7506, 0.1579, 0.4485], ["O", 0.6195, 0.468, 0.3475], ["O", 0.7161, 0.1419, 0.3554], ["Hf", 0.176, 0.817, 0.5208], ["O", 0.6167, 0.5598, 0.6003], ["O", 0.8433, 0.8541, 0.4916], ["O", 0.1288, 0.979, 0.5245], ["O", 0.8103, 0.0131, 0.68], ["O", 0.627, 0.7287, 0.3368], ["O", 0.2758, 0.8313, 0.7311], ["Ti", 0.5175, 0.8577, 0.5058], ["O", 0.4536, 0.705, 0.4626], ["Hf", 0.9516, 0.7826, 0.7974], ["O", 0.0326, 0.5024, 0.7192], ["O", 0.9781, 0.1053, 0.5708], ["Hf", 0.8352, 0.3424, 0.3196], ["O", 0.7107, 0.0196, 0.5196], ["Hf", 0.4768, 0.275, 0.29], ["O", 0.2568, 0.447, 0.4039], ["Hf", 0.1324, 0.1291, 0.8206], ["O", 0.1782, 0.2447, 0.746], ["O", 0.95, 0.5555, 0.3122], ["O", 0.3391, 0.4084, 0.6608], ["O", 0.3581, 0.5684, 0.7753], ["Hf", 0.7789, 0.9638, 0.5958], ["O", 0.783, 0.7374, 0.8546], ["O", 0.5848, 0.2108, 0.4753], ["O", 0.5605, 0.9695, 0.7279], ["Hf", 0.4113, 0.9879, 0.3773], ["O", 0.5897, 0.7869, 0.5728], ["O", 0.5468, 0.9662, 0.4334], ["Hf", 0.322, 0.9767, 0.7962], ["O", 0.7258, 0.4581, 0.5236], ["O", 0.5718, 0.3142, 0.6528], ["O", 0.4199, 0.178, 0.563], ["O", 0.0598, 0.3819, 0.8115], ["O", 0.755, 0.3816, 0.8663], ["Hf", 0.5945, 0.6244, 0.795], ["O", 0.7986, 0.6626, 0.2538], ["O", 0.5888, 0.6563, 0.7001], ["O", 0.5113, 0.1247, 0.8409], ["O", 0.037, 0.8881, 0.7185], ["O", 0.5691, 0.0655, 0.6184], ["O", 0.468, 0.9019, 0.3138], ["O", 0.1412, 0.946, 0.8355], ["Hf", 0.0017, 0.0627, 0.4808], ["O", 0.3459, 0.1879, 0.7978], ["Hf", 0.7708, 0.6688, 0.5403], ["O", 0.7673, 0.9837, 0.2559], ["O", 0.8666, 0.5589, 0.6462], ["O", 0.1151, 0.0863, 0.404], ["O", 0.8202, 0.3749, 0.4116], ["Hf", 0.1719, 0.4245, 0.7365], ["Hf", 0.0597, 0.9324, 0.6338], ["O", 0.3278, 0.4919, 0.556], ["Hf", 0.9115, 0.4323, 0.7968], ["O", 0.3257, 0.0712, 0.2665], ["O", 0.7945, 0.2883, 0.6394], ["Hf", 0.3899, 0.4999, 0.4707], ["O", 0.8416, 0.6137, 0.4292], ["O", 0.8263, 0.295, 0.5217], ["Hf", 0.1165, 0.2744, 0.3679], ["O", 0.2012, 0.2404, 0.5066], ["Hf", 0.7645, 0.0027, 0.764], ["O", 0.0537, 0.5301, 0.5679], ["Hf", 0.5639, 0.3334, 0.8221], ["Hf", 0.6313, 0.2495, 0.5682], ["Hf", 0.3285, 0.1484, 0.4881], ["O", 0.0801, 0.3586, 0.6488], ["Hf", 0.6611, 0.9414, 0.3295], ["Hf", 0.6857, 0.5217, 0.681], ["Hf", 0.6407, 0.409, 0.434], ["O", 0.3713, 0.848, 0.8366], ["O", 0.5157, 0.4202, 0.748], ["O", 0.7859, 0.9568, 0.4013], ["Ti", 0.627, 0.588, 0.2891], ["O", 0.4391, 0.3468, 0.4535], ["O", 0.1064, 0.6632, 0.4501], ["O", 0.4862, 0.4478, 0.2503], ["O", 0.3824, 0.7225, 0.6663], ["O", 0.1609, 0.2519, 0.887], ["O", 0.9486, 0.8316, 0.3619], ["O", 0.9887, 0.6318, 0.8178], ["O", 0.2005, 0.8836, 0.348], ["O", 0.5447, 0.4795, 0.8602], ["O", 0.3675, 0.8395, 0.5519], ["O", 0.1991, 0.1403, 0.6402], ["O", 0.0211, 0.9719, 0.2617], ["O", 0.9274, 0.0018, 0.8048], ["Hf", 0.7686, 0.7672, 0.4076], ["Ti", 0.9629, 0.4579, 0.6397], ["Hf", 0.1803, 0.2945, 0.5949], ["O", 0.6613, 0.298, 0.2703], ["O", 0.9962, 0.3089, 0.3138], ["Hf", 0.6436, 0.1819, 0.7026], ["O", 0.3021, 0.9595, 0.4573], ["O", 0.7124, 0.369, 0.7532], ["O", 0.4671, 0.1899, 0.3717], ["O", 0.7726, 0.6415, 0.7564], ["Hf", 0.9295, 0.5025, 0.4974], ["Hf", 0.0215, 0.6984, 0.3743], ["H", 0.8556, 0.6183, 0.2606], ["H", 0.3369, 0.9972, 0.249], ["H", 0.9478, 0.8735, 0.2595], ["H", 0.8643, 0.0089, 0.2503], ["H", 0.7792, 0.433, 0.9036], ["H", 0.7839, 0.7944, 0.8876], ["H", 0.1395, 0.3258, 0.8786], ["H", 0.5641, 0.0904, 0.8621]]}, "structure_after_r2scan": {"lattice_angstrom": [[11.0, 0.0, 0.0], [-5.5, 9.526, 0.0], [0.0, 0.0, 22.256]], "sites_fractional": [["Mo", 0.1663, 0.7487, 0.0636], ["S", 0.8346, 0.4179, 0.9966], ["S", 0.8332, 0.4165, 0.1351], ["Mo", 0.3333, 0.082, 0.0635], ["S", 0.9994, 0.7479, 0.9932], ["S", 0.0012, 0.7508, 0.1342], ["Mo", 0.1664, 0.2489, 0.063], ["S", 0.8341, 0.9168, 0.9926], ["S", 0.8342, 0.915, 0.132], ["Mo", 0.3333, 0.5826, 0.0632], ["S", 0.9994, 0.2506, 0.9939], ["S", 0.0, 0.2477, 0.1344], ["Mo", 0.5003, 0.916, 0.0633], ["S", 0.1656, 0.5816, 0.9935], ["S", 0.1682, 0.5834, 0.1343], ["Mo", 0.4988, 0.4158, 0.0633], ["S", 0.1678, 0.0818, 0.9934], ["S", 0.1669, 0.0827, 0.1334], ["Mo", 0.6662, 0.7493, 0.0625], ["S", 0.3331, 0.416, 0.9929], ["S", 0.3318, 0.4155, 0.1332], ["Mo", 0.8331, 0.0829, 0.0634], ["S", 0.4994, 0.7493, 0.9925], ["S", 0.5005, 0.7494, 0.1334], ["Mo", 0.666, 0.2489, 0.0645], ["S", 0.3328, 0.9151, 0.9931], ["S", 0.3336, 0.9155, 0.1337], ["Mo", 0.8331, 0.5843, 0.0648], ["S", 0.5004, 0.2494, 0.9934], ["S", 0.4983, 0.2488, 0.1341], ["Mo", 0.0011, 0.9157, 0.0629], ["S", 0.6666, 0.5818, 0.9933], ["S", 0.6637, 0.5833, 0.1329], ["Mo", 0.0009, 0.4162, 0.065], ["S", 0.6665, 0.0837, 0.9932], ["S", 0.6664, 0.082, 0.134], ["O", 0.9616, 0.1746, 0.4404], ["O", 0.2336, 0.1867, 0.3152], ["O", 0.4286, 0.0782, 0.7084], ["O", 0.8539, 0.8119, 0.6045], ["O", 0.9609, 0.6714, 0.5359], ["Hf", 0.4697, 0.5945, 0.6268], ["Hf", 0.3598, 0.226, 0.7032], ["O", 0.184, 0.8284, 0.6156], ["Hf", 0.3865, 0.8995, 0.6428], ["Hf", 0.427, 0.7592, 0.761], ["O", 0.6154, 0.7949, 0.8007], ["O", 0.6192, 0.576, 0.464], ["Ti", 0.1356, 0.9892, 0.3258], ["O", 0.8104, 0.1838, 0.7669], ["Hf", 0.7485, 0.1258, 0.4471], ["O", 0.6124, 0.4498, 0.3496], ["O", 0.7047, 0.1126, 0.3549], ["Hf", 0.173, 0.7872, 0.5216], ["O", 0.6179, 0.5398, 0.5994], ["O", 0.8504, 0.8326, 0.4863], ["O", 0.129, 0.9522, 0.5292], ["O", 0.8168, 0.9829, 0.6845], ["O", 0.6272, 0.708, 0.3293], ["O", 0.2892, 0.8216, 0.726], ["Ti", 0.5165, 0.8313, 0.5034], ["O", 0.4512, 0.6782, 0.4594], ["Hf", 0.9494, 0.7642, 0.7997], ["O", 0.0385, 0.4889, 0.7229], ["O", 0.9705, 0.0892, 0.5726], ["Hf", 0.8293, 0.3134, 0.3207], ["O", 0.7072, 0.9921, 0.5177], ["Hf", 0.4753, 0.256, 0.2935], ["O", 0.2555, 0.4075, 0.4071], ["Hf", 0.1368, 0.1066, 0.8215], ["O", 0.1796, 0.2245, 0.7474], ["O", 0.9456, 0.5262, 0.3144], ["O", 0.3461, 0.3826, 0.6577], ["O", 0.3607, 0.5509, 0.7713], ["Hf", 0.7697, 0.9471, 0.599], ["O", 0.7805, 0.717, 0.8573], ["O", 0.5746, 0.1832, 0.4819], ["O", 0.5764, 0.9636, 0.7356], ["Hf", 0.4064, 0.9719, 0.3772], ["O", 0.5946, 0.7614, 0.5694], ["O", 0.5348, 0.9451, 0.4352], ["Hf", 0.3238, 0.9529, 0.7954], ["O", 0.7263, 0.4328, 0.5253], ["O", 0.5852, 0.2955, 0.6483], ["O", 0.4164, 0.0949, 0.5761], ["O", 0.0656, 0.3701, 0.8169], ["O", 0.7528, 0.3487, 0.8658], ["Hf", 0.5949, 0.601, 0.7944], ["O", 0.8031, 0.6333, 0.2532], ["O", 0.5881, 0.6306, 0.6991], ["O", 0.5058, 0.0996, 0.8448], ["O", 0.0377, 0.8642, 0.7195], ["O", 0.604, 0.0393, 0.6216], ["O", 0.4547, 0.8741, 0.3159], ["O", 0.1446, 0.9229, 0.8358], ["Hf", 0.0098, 0.0392, 0.4864], ["O", 0.3462, 0.1629, 0.7963], ["Hf", 0.7699, 0.6489, 0.5385], ["O", 0.7568, 0.974, 0.2518], ["O", 0.874, 0.5476, 0.6485], ["O", 0.099, 0.0523, 0.4031], ["O", 0.8102, 0.342, 0.4126], ["Hf", 0.1706, 0.404, 0.7409], ["Hf", 0.0559, 0.9038, 0.6342], ["O", 0.3213, 0.4701, 0.5566], ["Hf", 0.9152, 0.4163, 0.7994], ["O", 0.3385, 0.0435, 0.2778], ["O", 0.8106, 0.2786, 0.6399], ["Hf", 0.3898, 0.4752, 0.4732], ["O", 0.8365, 0.5833, 0.4301], ["O", 0.826, 0.2669, 0.5207], ["Hf", 0.11, 0.2411, 0.3688], ["O", 0.2058, 0.2081, 0.5131], ["Hf", 0.7722, 0.9866, 0.7669], ["O", 0.0539, 0.5117, 0.5676], ["Hf", 0.5641, 0.3078, 0.8218], ["Hf", 0.6431, 0.2232, 0.5702], ["Hf", 0.3412, 0.1184, 0.5013], ["O", 0.0898, 0.3492, 0.6525], ["Hf", 0.6478, 0.9133, 0.3254], ["Hf", 0.6871, 0.5009, 0.68], ["Hf", 0.6336, 0.3793, 0.4352], ["O", 0.3705, 0.8214, 0.8331], ["O", 0.5177, 0.395, 0.7464], ["O", 0.757, 0.9226, 0.4004], ["Ti", 0.6292, 0.5642, 0.2863], ["O", 0.445, 0.3226, 0.4708], ["O", 0.1019, 0.637, 0.4502], ["O", 0.4863, 0.4228, 0.2489], ["O", 0.4077, 0.7263, 0.6624], ["O", 0.1573, 0.2303, 0.8865], ["O", 0.9368, 0.801, 0.36], ["O", 0.9859, 0.6135, 0.8214], ["O", 0.1915, 0.8569, 0.3519], ["O", 0.5465, 0.4544, 0.8591], ["O", 0.3694, 0.8163, 0.55], ["O", 0.1956, 0.1136, 0.6409], ["O", 0.0186, 0.946, 0.2614], ["O", 0.9319, 0.9763, 0.8074], ["Hf", 0.76, 0.7438, 0.4056], ["Ti", 0.9725, 0.45, 0.6422], ["Hf", 0.1769, 0.2725, 0.5976], ["O", 0.6571, 0.2757, 0.2724], ["O", 0.989, 0.2774, 0.3159], ["Hf", 0.6594, 0.1672, 0.7041], ["O", 0.2953, 0.9381, 0.4578], ["O", 0.7161, 0.35, 0.7537], ["O", 0.4777, 0.1824, 0.3776], ["O", 0.7732, 0.6206, 0.7568], ["Hf", 0.9251, 0.4767, 0.4972], ["Hf", 0.0121, 0.6705, 0.3754], ["H", 0.8596, 0.5893, 0.2624], ["H", 0.3475, 0.9725, 0.2558], ["H", 0.9439, 0.8479, 0.2589], ["H", 0.8535, 0.9984, 0.2463], ["H", 0.7764, 0.3884, 0.9059], ["H", 0.7803, 0.79, 0.8811], ["H", 0.1326, 0.3016, 0.8757], ["H", 0.558, 0.0673, 0.868]]}, "definitions": "The barrier for holes is the channel's valence edge less the insulator's, and that for electrons is the insulator's conduction edge less the channel's. By our own rule, the glass's valence edge passes over one filled level for every 20 anions, which in oxides usually puts it 0.2 to 0.7 eV under the highest, and with nitrogen can put it further. Its conduction edge passes over up to as many empty levels that are spread over fewer than ten atoms.", "run_times": ["r²SCAN and HSE06 on the channel in our DFT code, 2 runs (3 to 12 atoms): 8 to 30 s each on 16 vCPUs (AMD EPYC, Intel Xeon).", "melt, quench and vibrations of the glass with PET-MAD, 6 runs (99 atoms): 1,401 to 1,451 s each on 4 vCPUs (AMD EPYC).", "r²SCAN relaxation of the glass in our DFT code, 6 runs (99 atoms): 182 to 562 s each on 16 vCPUs (AMD EPYC).", "levels of the glass in our DFT code, once with HSE06 and twice with dielectric-dependent PBE0, 6 runs (99 atoms): 435 to 839 s each on 16 vCPUs (AMD EPYC, Intel Xeon).", "melt and quench of the film with PET-MAD, 16 runs (123 atoms): 1,902 to 2,553 s each on 4 vCPUs (AMD EPYC).", "relaxation of the sheet on the film with PET-MAD and D3, 16 runs (159 atoms): 427 to 635 s each on 4 vCPUs (AMD EPYC).", "r²SCAN+rVV10 relaxation of the stack in our DFT code, 16 runs (159 atoms): 98 to 175 s each on 16 vCPUs (AMD EPYC, Intel Xeon)."]}